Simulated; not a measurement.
{"formula": "BaPd4Ga4", "space_group": "I4/m", "property": "optical response and colour of a metal", "method": {"name": "r²SCAN", "program": "dft", "known_error": "In our tests on 21 metals, its reflectance near 633 nm missed the measured one by 4 percentage points in the median, but by 19 to 28 in copper, TiN and AuAl₂, and in an earlier test by 38 in VN."}, "notes": ["The spectrum is that of independent particles, without local fields or spin–orbit coupling. The free electrons' damping isn't calculated, but taken as 0.1 eV. The transitions between bands are smeared by 0.1 eV, and their lifetimes, which would smooth peaks and dips, are left out.", "A reflectance is a flat surface's at normal incidence, and the colour is that of its mirror reflection in daylight. They and ε are means over polarisations. The film is free-standing and has that mean ε, and the sunlight is AM1.5G. The sphere is far smaller than the wavelength, and a value for a range is a mean over photon energy.", "The lowest plasmon is taken as the first energy at which ε₁ rises through zero with an ε₂ under 2, or under 5 if that zero is sharp. The strongest peak of energy loss can lie far higher. Over 8 eV ε₁ often grazes zero, so the plasmon can be many eV wide, and another zero could have counted. Its energy hasn't been tested against measurement."], "values": {"unscreened_plasma_energy_of_free_electrons_eV": 4.23, "least_unscreened_plasma_energy_over_polarisations_eV": 4.14, "polarisation_of_plasmon_and_onset": "none, as they are those of the mean ε", "lowest_plasmon_eV": 11.43, "interband_onset_eV": null, "reflectance_percent": {"450 nm": 49, "550 nm": 56, "633 nm": 63, "650 nm": 63}, "permittivity_at_633_nm": {"ε1": -8.7, "ε2": 15}, "interband_ε2": {"0.5 eV": 67, "0.75 eV": 61, "1 eV": 41, "1.25 eV": 25, "1.5 eV": 17, "2 eV": 13, "3 eV": 6.9, "5 eV": 6.1}, "plasmonic_quality_−ε1/ε2_at_633_nm": 0.6, "colour_CIELAB": {"L*": 80, "a*": 2, "b*": 8, "C*": 9}, "sunlight_absorbed_by_an_opaque_piece_percent": 37, "daylight_through_a_10_nm_film_percent": 36, "width_of_hyperbolic_range_eV": 0.0, "absorption_of_a_small_sphere_in_water_um2_per_um3": {"400 to 700 nm": 27, "700 to 1350 nm": 5.5}, "mean_interband_ε2_from_800_to_2500_nm": 42}, "structure": {"cell": {"a": 8.831, "c": 4.515}, "sites": [["Ba", "2a", 0, 0, 0], ["Pd", "8h", 0.1247, 0.399, 0], ["Ga", "8h", 0.216, 0.6608, 0]], "relaxed_in": "r²SCAN", "starting_structure": "a calculated one from the Alexandria database"}, "ground_state": {"method": "r²SCAN", "program": "dft", "energy_above_hull_meV_per_atom": 38, "magnetic_order": "none"}, "notes_on_the_results": {"notes": ["The free electrons' plasma energy is 4.23 eV (4.1 across c and 4.4 along c). The mean ε₁ first rises through zero at 3.43 eV, but with an ε₂ of 6.5 that is too damped to count as a plasmon. The lowest zero that is sharp, or has little loss, is the plasmon at 11.43 eV.", "The mean ε₂ of the transitions between bands is already over 1 at 0.3 eV, the lowest energy that is looked at, so no onset is given. A clear window, in which it stays under 1 just above the plasmon, is looked for only where the plasmon lies under 5 eV.", "At 633 nm, depending on the polarisation, it reflects 61% across c and 67% along c, a contrast of 6 points.", "The absorption of a small sphere of it in water has no strong, clear peak between 0.5 and 5 eV, but rises to 70 μm² per μm³ by 5 eV. The sphere's plasmon needs ε₁ near −3.5 and a small ε₂.", "From 7.38 eV to 8 eV, the highest that is looked at, ε₁ is negative for one polarisation and positive for another, and that is the widest of several such stretches. But to count as hyperbolic it has to be larger in size than ε₂ in both, and no such range is 0.05 eV wide. Within that stretch it comes nearest at 7.60 eV, where ε is 0.23 + 3.4i across c and −1.1 + 3.8i along c."]}, "run_times": {"this_property": ["r²SCAN single point with independent-particle optics (9 atoms, 375 k-points, 145 bands, k·p interpolation between the k-points): 1.9 min on 4 vCPUs (AMD EPYC)."]}}